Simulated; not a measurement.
{"material": "ScAg on InAs(110)", "family": "metallic compounds on III–V and II–VI semiconductors", "design": {"semiconductor": "InAs", "face": "(110)", "contact": "ScAg"}, "name": "ScAg on InAs(110)", "semiconductor": "InAs", "semiconductor_face": "(110)", "contact": "ScAg", "contact_structure": "relaxed from COD 1509537", "contact_space_group": "Pm-3m", "spin": "none, so any magnetic order is left out", "terminating_element": null, "segregated_element": null, "method": "Periodic cells of alternating semiconductor and contact, each with two interfaces and its own orientation of the contact, which takes the strain. The learned potential PET-MAD chose each cell's endings and arrangement. Our DFT code then relaxed all but the semiconductor's middle in r²SCAN (PAW, 480 eV). A barrier joins r²SCAN's Fermi level to the bulk's HSE06 band edges through the electrostatic potential in that middle, with spin–orbit coupling in the valence edge. It and the interface energy are means of the cell's two interfaces. The interface energy is against the bulk semiconductor and the strained contact, whose strain energy is the learned potential's, at the chemical potentials given, which are in the middle of any range that is left free, and against the pure element for any added atoms. That with no reservoir has each cell at the potentials that favour it least, of those that the two crystals allow. A relaxation has settled once its forces are under 0.12 eV/Å and the next step promises under 0.03 eV, or once they are under 0.35 eV/Å and two steps have gained under 0.03 eV.", "check_against_measurements": {"summary": "This method failed its comparison with measurements on such contacts. Against 47 published barriers of cleanly laid contacts on III–V crystals, nearly all pure metals and two on an antimony-covered face, it was 0.30 eV off (root mean square), and 0.19 eV too low on average. The difference between two contacts on one crystal was 0.22 eV off, which is worse than the 0.17 eV of predicting none, though the difference between two semiconductors under one metal did beat that. These compounds, the ordered alloys and interface energies are unchecked. So these values are this method's, and aren't known to be a real contact's.", "properties": {}}, "notes": ["arsenic's chemical potential is against its layers as r²SCAN relaxed them, which lie much further apart than in grey arsenic", "every interface is clean and at 0 K; the search lets the outer 3 to 4 Å of each crystal mix, which for a reactive metal can take up most or all of the contact, as that may be only 11 Å thick", "the search is short and can miss the lowest arrangement, and the barriers have no image lowering or band bending", "the k-mesh is shifted to leave out the zone's centre, so states at a band's very edge aren't sampled; a negative barrier means that the Fermi level lies in the band, and its size is rough", "VASP supplied the band edges' small steps from the k-mesh to the true extrema, and the spin–orbit shift"], "caution": "Some of these results are doubtful; see the notes after them.", "electron_barrier_eV": -0.51, "hole_barrier_eV": 0.76, "hse06_band_gap_eV": 0.25, "interface_energy_J_per_m2": -0.95, "interface_energy_with_no_reservoir_J_per_m2": -0.59, "values_are": "means over the cells", "cells_without_a_result": 0, "barrier_standard_error_eV": 0.07, "barrier_standard_error_is": "from the 0.14 eV by which such a contact's cells usually scatter", "chemical_potentials_against_the_elements_eV": {"In": -0.39, "As": -0.39, "Sc": -0.29, "Ag": -0.29}, "cells": [{"contact_face": "(100)", "contact_strains_percent": [3.2, -2.6], "area_angstrom2": 105.5, "formula": "Ag36As57In51Sc47", "electron_barrier_eV": -0.49, "hole_barrier_eV": 0.74, "interface_energy_J_per_m2": -1.15, "rough_electron_barriers_at_the_semiconductors_upper_and_lower_faces_from_the_field_in_its_middle_eV": [-0.39, -0.6], "k_mesh": [4, 2, 1], "largest_force_eV_per_angstrom": 0.071, "relaxation_settled": true, "thickest_mixed_layer_angstrom": 5.3, "contact_atoms": 83, "contact_atoms_over_3.6_angstrom_from_the_semiconductors": 40, "structure_from_the_learned_potential": {"lattice_angstrom": [[4.319, 6.108, 0.0], [-12.957, 6.108, 0.0], [-2.464, 4.535, 44.001]], "species": ["As", "Ag", "Ag", "Ag", "Ag", "Ag", "Ag", "Ag", "Ag", "Ag", "Sc", "Sc", "Sc", "Sc", "As", "Sc", "Sc", "Sc", "As", "As", "As", "As", "As", "In", "In", "Sc", "Sc", "Sc", "In", "As", "As", "In", "In", "In", "As", "As", "As", "In", "In", "In", "As", "In", "In", "As", "In", "As", "As", "In", "As", "In", "In", "As", "In", "As", "In", "As", "In", "As", "In", "As", "In", "As", "In", "As", "In", "As", "In", "As", "In", "As", "In", "As", "In", "As", "In", "As", "In", "As", "In", "As", "In", "As", "In", "As", "In", "As", "In", "As", "In", "As", "In", "As", "In", "As", "In", "As", "In", "As", "In", "In", "In", "As", "As", "As", "In", "As", "In", "In", "As", "As", "As", "In", "As", "In", "In", "In", "In", "In", "As", "Sc", "In", "Sc", "As", "As", "As", "As", "As", "Sc", "Sc", "Sc", "Sc", "As", "Sc", "Sc", "Sc", "Sc", "As", "Ag", "Ag", "Ag", "Ag", "Ag", "Ag", "Ag", "Ag", "Ag", "Sc", "Sc", "Sc", "Sc", "Sc", "Sc", "Sc", "Sc", "Sc", "Ag", "Ag", "Ag", "Ag", "Ag", "Ag", "Ag", "Ag", "Ag", "Sc", "Sc", "Sc", "Sc", "Sc", "Sc", "Sc", "Sc", "Sc", "Ag", "Ag", "Ag", "Ag", "Ag", "Ag", "Ag", "Ag", "Ag", "Sc", "Sc", "Sc", "Sc", "Sc", "Sc", "Sc", "Sc", "Sc"], "cartesian_positions_angstrom": [[-2.656, 4.294, -17.586], [-2.642, 7.156, -17.311], [1.455, 6.596, -17.016], [-5.619, 7.676, -17.014], [-9.412, 5.753, -17.068], [0.915, 3.476, -16.906], [-12.669, 6.552, -16.992], [-8.648, 8.534, -16.798], [-6.538, 4.966, -17.071], [-0.85, 5.875, -15.611], [-1.555, 2.853, -15.461], [3.081, 4.654, -15.483], [-6.306, 9.919, -15.314], [-4.267, 5.242, -15.358], [-4.073, 2.348, -15.001], [-7.506, 6.638, -14.756], [-10.9, 7.728, -14.594], [-2.326, 8.595, -14.844], [-4.863, 7.842, -14.417], [-0.521, 0.708, -14.284], [-8.502, 9.076, -13.983], [-9.756, 5.505, -13.543], [-6.257, 4.814, -13.349], [0.719, 4.213, -13.693], [-2.167, 5.111, -13.26], [-7.908, 11.5, -12.412], [-4.093, 9.618, -12.297], [-4.348, 3.277, -12.304], [-1.404, 2.203, -12.153], [-2.082, 7.61, -11.968], [-11.601, 7.993, -11.859], [-5.08, 6.733, -11.636], [0.501, 6.354, -11.708], [-8.791, 7.177, -11.455], [-8.624, 10.736, -9.923], [-8.686, 4.558, -9.846], [-4.368, 4.644, -9.844], [-6.55, 8.962, -9.9], [2.115, 3.18, -9.642], [-2.099, 3.248, -9.56], [0.039, 4.814, -9.577], [-2.177, 9.117, -9.615], [-8.582, 12.153, -7.627], [-6.506, 7.618, -7.611], [-8.651, 6.067, -7.568], [-2.084, 1.552, -7.565], [-10.779, 7.625, -7.587], [-4.364, 6.093, -7.541], [-2.185, 7.595, -7.518], [0.051, 6.215, -7.418], [-6.478, 9.162, -5.399], [-8.638, 4.581, -5.399], [-6.478, 3.054, -5.399], [-4.319, 4.581, -5.399], [-10.797, 9.162, -5.399], [-8.638, 10.689, -5.399], [-2.16, 3.054, -5.399], [0.0, 4.581, -5.399], [-8.638, 6.108, -3.239], [-6.478, 7.635, -3.239], [-4.319, 6.108, -3.239], [-2.16, 7.635, -3.239], [-12.957, 6.108, -3.239], [-10.797, 7.635, -3.239], [0.0, 6.108, -3.239], [-2.16, 1.527, -3.239], [-6.478, 9.162, -1.08], [-8.638, 4.581, -1.08], [-6.478, 3.054, -1.08], [-4.319, 4.581, -1.08], [2.16, 3.054, -1.08], [-8.638, 10.689, -1.08], [-2.16, 3.054, -1.08], [0.0, 4.581, -1.08], [-8.638, 6.108, 1.08], [-6.478, 7.635, 1.08], [-4.319, 6.108, 1.08], [-2.16, 7.635, 1.08], [-12.957, 6.108, 1.08], [-10.797, 7.635, 1.08], [0.0, 6.108, 1.08], [-2.16, 1.527, 1.08], [-6.478, 9.162, 3.239], [-8.638, 4.581, 3.239], [-6.478, 3.054, 3.239], [-4.319, 4.581, 3.239], [-10.797, 9.162, 3.239], [-8.638, 10.689, 3.239], [-2.16, 3.054, 3.239], [0.0, 4.581, 3.239], [-8.638, 6.108, 5.399], [-6.478, 7.635, 5.399], [-4.319, 6.108, 5.399], [-2.16, 7.635, 5.399], [-12.957, 6.108, 5.399], [-10.797, 7.635, 5.399], [0.0, 6.108, 5.399], [-2.16, 1.527, 5.399], [-6.524, 9.152, 7.511], [-6.458, 3.076, 7.511], [-2.13, 3.078, 7.54], [-8.661, 4.54, 7.556], [-8.66, 10.69, 7.557], [-4.297, 4.604, 7.598], [2.112, 3.08, 7.544], [-0.008, 4.649, 7.611], [-4.203, 6.216, 9.683], [-12.944, 6.165, 9.686], [-2.023, 7.695, 9.683], [-6.586, 7.501, 9.734], [-2.196, 1.586, 9.721], [-8.951, 5.963, 9.795], [-10.873, 7.811, 9.817], [0.067, 6.019, 9.906], [-6.331, 9.922, 11.14], [-6.59, 3.502, 11.47], [-9.292, 10.399, 11.806], [-2.041, 3.121, 11.866], [-4.16, 5.009, 12.173], [-6.533, 6.444, 12.21], [0.4, 4.687, 12.391], [-10.974, 8.048, 12.509], [-9.156, 6.217, 12.855], [0.07, 0.349, 13.324], [-6.063, 8.777, 13.692], [-2.15, 8.063, 13.819], [-2.937, 1.49, 14.071], [-8.166, 3.985, 14.078], [-4.503, 3.603, 14.492], [2.527, 5.081, 14.596], [-0.612, 2.67, 14.655], [-6.526, 5.711, 14.992], [-6.702, 11.362, 14.722], [-8.297, 7.814, 14.811], [-4.182, 6.817, 14.804], [-0.67, 6.198, 14.924], [-10.886, 8.452, 15.326], [-2.447, 4.586, 16.602], [-5.034, 8.931, 16.67], [-1.996, 8.24, 16.625], [0.225, 0.541, 16.733], [-2.751, 1.282, 16.696], [-8.51, 9.841, 16.76], [0.762, 4.318, 16.801], [-8.815, 5.594, 16.746], [-5.39, 4.977, 17.098], [-6.593, 10.784, 18.406], [-7.014, 7.385, 18.146], [-7.549, 3.805, 18.641], [2.854, 5.446, 18.498], [-10.403, 7.977, 17.986], [-0.476, 6.095, 18.432], [-0.945, 2.691, 18.431], [-3.662, 6.696, 18.42], [-4.187, 3.134, 18.586], [-8.935, 6.11, 19.915], [-5.312, 8.626, 20.146], [-5.747, 5.485, 20.061], [0.638, 0.674, 19.959], [-8.59, 9.29, 19.898], [-2.782, 1.289, 20.308], [1.173, 3.765, 19.972], [-1.751, 7.908, 20.376], [-2.321, 4.699, 20.179], [-6.624, 10.76, 21.756], [-7.219, 7.388, 21.877], [-7.609, 3.988, 21.894], [3.072, 5.213, 21.809], [-10.45, 7.961, 21.735], [-0.238, 5.882, 21.848], [-0.815, 2.626, 21.818], [-3.793, 6.652, 21.852], [-4.264, 3.404, 21.912], [-8.933, 6.013, 23.769], [-5.19, 8.619, 23.468], [-5.813, 5.58, 23.677], [0.562, 0.662, 23.47], [-8.81, 9.104, 23.696], [-2.74, 1.327, 23.419], [1.077, 3.775, 23.625], [-1.754, 7.923, 23.464], [-2.185, 4.721, 23.553], [-6.834, 10.48, 24.984], [-7.196, 7.22, 26.168], [-7.386, 3.898, 25.246], [2.955, 5.36, 25.084], [-10.669, 7.847, 25.474], [-0.26, 6.111, 25.303], [-0.928, 2.63, 25.394], [-3.695, 6.705, 25.23], [-4.095, 3.293, 25.179]]}, "structure_relaxed_in_r2scan": {"lattice_angstrom": [[4.319, 6.108, 0.0], [-12.957, 6.108, 0.0], [-2.457, 4.539, 43.953]], "species": ["As", "Ag", "Ag", "Ag", "Ag", "Ag", "Ag", "Ag", "Ag", "Ag", "Sc", "Sc", "Sc", "Sc", "As", "Sc", "Sc", "Sc", "As", "As", "As", "As", "As", "In", "In", "Sc", "Sc", "Sc", "In", "As", "As", "In", "In", "In", "As", "As", "As", "In", "In", "In", "As", "In", "In", "As", "In", "As", "As", "In", "As", "In", "In", "As", "In", "As", "In", "As", "In", "As", "In", "As", "In", "As", "In", "As", "In", "As", "In", "As", "In", "As", "In", "As", "In", "As", "In", "As", "In", "As", "In", "As", "In", "As", "In", "As", "In", "As", "In", "As", "In", "As", "In", "As", "In", "As", "In", "As", "In", "As", "In", "In", "In", "As", "As", "As", "In", "As", "In", "In", "As", "As", "As", "In", "As", "In", "In", "In", "In", "In", "As", "Sc", "In", "Sc", "As", "As", "As", "As", "As", "Sc", "Sc", "Sc", "Sc", "As", "Sc", "Sc", "Sc", "Sc", "As", "Ag", "Ag", "Ag", "Ag", "Ag", "Ag", "Ag", "Ag", "Ag", "Sc", "Sc", "Sc", "Sc", "Sc", "Sc", "Sc", "Sc", "Sc", "Ag", "Ag", "Ag", "Ag", "Ag", "Ag", "Ag", "Ag", "Ag", "Sc", "Sc", "Sc", "Sc", "Sc", "Sc", "Sc", "Sc", "Sc", "Ag", "Ag", "Ag", "Ag", "Ag", "Ag", "Ag", "Ag", "Ag", "Sc", "Sc", "Sc", "Sc", "Sc", "Sc", "Sc", "Sc", "Sc"], "cartesian_positions_angstrom": [[-2.693, 4.305, -17.58], [-2.653, 7.166, -17.279], [1.446, 6.608, -17.039], [-5.585, 7.675, -16.995], [-9.426, 5.745, -17.079], [0.886, 3.497, -16.917], [-12.676, 6.555, -17.002], [-8.678, 8.539, -16.798], [-6.518, 4.916, -17.072], [-0.822, 5.872, -15.583], [-1.564, 2.85, -15.489], [3.051, 4.661, -15.494], [-6.329, 9.949, -15.311], [-4.278, 5.276, -15.354], [-4.085, 2.34, -15.019], [-7.526, 6.633, -14.806], [-10.871, 7.67, -14.65], [-2.339, 8.623, -14.817], [-4.896, 7.868, -14.39], [-0.492, 0.716, -14.314], [-8.524, 9.09, -13.976], [-9.745, 5.491, -13.511], [-6.261, 4.839, -13.354], [0.743, 4.16, -13.675], [-2.149, 5.061, -13.263], [-7.925, 11.523, -12.429], [-4.086, 9.6, -12.278], [-4.371, 3.259, -12.318], [-1.459, 2.21, -12.193], [-2.102, 7.593, -11.957], [-11.673, 8.015, -11.86], [-5.067, 6.723, -11.628], [0.525, 6.324, -11.78], [-8.759, 7.19, -11.43], [-8.611, 10.718, -9.906], [-8.674, 4.555, -9.818], [-4.369, 4.647, -9.814], [-6.539, 8.955, -9.91], [2.122, 3.176, -9.663], [-2.073, 3.264, -9.609], [0.063, 4.822, -9.59], [-2.17, 9.127, -9.629], [-8.583, 12.154, -7.65], [-6.502, 7.634, -7.59], [-8.641, 6.071, -7.582], [-2.072, 1.578, -7.565], [-10.78, 7.633, -7.58], [-4.365, 6.103, -7.549], [-2.177, 7.605, -7.512], [0.066, 6.223, -7.439], [-6.478, 9.162, -5.399], [-8.638, 4.581, -5.399], [-6.478, 3.054, -5.399], [-4.319, 4.581, -5.399], [-10.797, 9.162, -5.399], [-8.638, 10.689, -5.399], [-2.16, 3.054, -5.399], [0.0, 4.581, -5.399], [-8.638, 6.108, -3.239], [-6.478, 7.635, -3.239], [-4.319, 6.108, -3.239], [-2.16, 7.635, -3.239], [-12.957, 6.108, -3.239], [-10.797, 7.635, -3.239], [0.0, 6.108, -3.239], [-2.16, 1.527, -3.239], [-6.478, 9.162, -1.08], [-8.638, 4.581, -1.08], [-6.478, 3.054, -1.08], [-4.319, 4.581, -1.08], [2.16, 3.054, -1.08], [-8.638, 10.689, -1.08], [-2.16, 3.054, -1.08], [0.0, 4.581, -1.08], [-8.638, 6.108, 1.08], [-6.478, 7.635, 1.08], [-4.319, 6.108, 1.08], [-2.16, 7.635, 1.08], [-12.957, 6.108, 1.08], [-10.797, 7.635, 1.08], [0.0, 6.108, 1.08], [-2.16, 1.527, 1.08], [-6.478, 9.162, 3.239], [-8.638, 4.581, 3.239], [-6.478, 3.054, 3.239], [-4.319, 4.581, 3.239], [-10.797, 9.162, 3.239], [-8.638, 10.689, 3.239], [-2.16, 3.054, 3.239], [0.0, 4.581, 3.239], [-8.638, 6.108, 5.399], [-6.478, 7.635, 5.399], [-4.319, 6.108, 5.399], [-2.16, 7.635, 5.399], [-12.957, 6.108, 5.399], [-10.797, 7.635, 5.399], [0.0, 6.108, 5.399], [-2.16, 1.527, 5.399], [-6.528, 9.141, 7.542], [-6.458, 3.073, 7.534], [-2.118, 3.085, 7.554], [-8.66, 4.538, 7.528], [-8.662, 10.703, 7.564], [-4.293, 4.612, 7.59], [2.114, 3.082, 7.56], [-0.001, 4.667, 7.618], [-4.222, 6.213, 9.717], [-13.0, 6.133, 9.78], [-2.041, 7.694, 9.702], [-6.621, 7.448, 9.742], [-2.212, 1.604, 9.727], [-9.012, 5.919, 9.805], [-10.894, 7.791, 9.81], [0.049, 6.016, 9.974], [-6.296, 9.877, 11.086], [-6.6, 3.504, 11.497], [-9.194, 10.34, 11.918], [-1.999, 3.153, 11.875], [-4.116, 5.016, 12.212], [-6.532, 6.384, 12.255], [0.463, 4.658, 12.424], [-10.956, 8.029, 12.505], [-9.156, 6.196, 12.891], [0.071, 0.398, 13.357], [-5.99, 8.75, 13.594], [-2.132, 8.073, 13.817], [-2.923, 1.526, 14.076], [-8.124, 3.978, 14.169], [-4.513, 3.608, 14.521], [2.563, 5.106, 14.641], [-0.602, 2.708, 14.691], [-6.549, 5.8, 15.053], [-6.707, 11.237, 14.639], [-8.308, 7.936, 14.71], [-4.157, 6.818, 14.823], [-0.63, 6.178, 14.86], [-10.86, 8.485, 15.338], [-2.42, 4.63, 16.594], [-5.08, 8.964, 16.656], [-1.968, 8.161, 16.634], [0.221, 0.532, 16.671], [-2.737, 1.277, 16.7], [-8.49, 9.81, 16.763], [0.765, 4.31, 16.814], [-8.905, 5.687, 16.716], [-5.391, 4.977, 17.097], [-6.617, 10.82, 18.396], [-7.027, 7.374, 18.133], [-7.591, 3.849, 18.543], [2.868, 5.43, 18.46], [-10.451, 8.015, 18.01], [-0.477, 6.095, 18.39], [-0.928, 2.681, 18.424], [-3.674, 6.685, 18.411], [-4.172, 3.152, 18.575], [-8.928, 6.095, 19.931], [-5.309, 8.639, 20.086], [-5.733, 5.444, 20.036], [0.588, 0.66, 20.017], [-8.576, 9.314, 19.86], [-2.765, 1.277, 20.287], [1.137, 3.828, 19.976], [-1.766, 7.966, 20.344], [-2.31, 4.677, 20.139], [-6.615, 10.761, 21.724], [-7.206, 7.395, 21.859], [-7.619, 3.984, 21.866], [3.071, 5.21, 21.803], [-10.442, 7.99, 21.698], [-0.275, 5.922, 21.836], [-0.815, 2.631, 21.824], [-3.78, 6.649, 21.822], [-4.241, 3.385, 21.908], [-8.965, 6.027, 23.713], [-5.178, 8.593, 23.436], [-5.81, 5.567, 23.653], [0.57, 0.669, 23.422], [-8.81, 9.108, 23.68], [-2.725, 1.301, 23.409], [1.079, 3.831, 23.62], [-1.768, 7.946, 23.446], [-2.158, 4.702, 23.585], [-6.818, 10.487, 24.929], [-7.211, 7.212, 26.082], [-7.425, 3.932, 25.225], [3.005, 5.342, 25.123], [-10.674, 7.848, 25.427], [-0.254, 6.127, 25.308], [-0.931, 2.627, 25.383], [-3.704, 6.731, 25.188], [-4.129, 3.316, 25.146]]}}, {"contact_face": "(110)", "contact_strains_percent": [3.2, 3.2], "area_angstrom2": 52.8, "formula": "Ag16As24In21Sc21", "electron_barrier_eV": -0.53, "hole_barrier_eV": 0.78, "interface_energy_J_per_m2": -1.03, "rough_electron_barriers_at_the_semiconductors_upper_and_lower_faces_from_the_field_in_its_middle_eV": [-0.59, -0.46], "depth_of_the_deepest_atom_whose_bonding_differs_from_the_bulks_angstrom": 4.3, "k_mesh": [4, 4, 1], "largest_force_eV_per_angstrom": 0.066, "relaxation_settled": true, "thickest_mixed_layer_angstrom": 3.9, "contact_atoms": 37, "contact_atoms_over_3.6_angstrom_from_the_semiconductors": 15, "structure_from_the_learned_potential": {"lattice_angstrom": [[0.0, 6.108, 0.0], [-8.638, 0.0, 0.0], [-3.622, -1.208, 38.207]], "species": ["Sc", "Ag", "Sc", "Ag", "Sc", "Ag", "As", "As", "Ag", "Sc", "Sc", "Sc", "As", "Sc", "As", "In", "In", "As", "In", "As", "In", "In", "As", "In", "As", "In", "As", "In", "As", "In", "As", "In", "As", "In", "As", "In", "As", "In", "As", "In", "As", "In", "As", "In", "As", "As", "In", "In", "As", "In", "As", "In", "Sc", "In", "As", "Sc", "As", "Sc", "Ag", "Sc", "As", "Ag", "Sc", "Ag", "Sc", "Ag", "Ag", "Sc", "Sc", "Ag", "Ag", "Ag", "Ag", "Sc", "Sc", "Sc", "Ag", "Ag", "Ag", "Sc", "Sc", "Sc"], "cartesian_positions_angstrom": [[-6.899, 0.294, -14.837], [-1.146, 1.2, -14.734], [-1.143, 4.388, -14.639], [-4.059, 5.152, -14.688], [-4.042, 2.118, -14.65], [-6.959, 3.461, -14.634], [-2.71, 3.429, -12.67], [-5.591, 1.005, -12.56], [-7.828, 5.168, -12.469], [-0.01, 2.372, -12.212], [-5.345, 3.688, -11.881], [-2.89, 0.09, -11.869], [-0.572, 0.374, -10.675], [-6.485, 0.499, -10.045], [-4.149, 4.901, -9.828], [-1.889, 3.124, -9.686], [-7.615, 3.81, -9.653], [-6.466, 1.694, -7.708], [-8.508, 5.982, -7.631], [-2.056, 1.499, -7.54], [-4.262, 0.082, -7.475], [-2.16, 3.054, -5.399], [-4.319, 4.581, -5.399], [-6.478, 3.054, -5.399], [0.0, 4.581, -5.399], [0.0, 0.0, -3.239], [-2.16, 1.527, -3.239], [-4.319, 0.0, -3.239], [-6.478, 1.527, -3.239], [-6.478, 3.054, -1.08], [0.0, 4.581, -1.08], [-2.16, 3.054, -1.08], [-4.319, 4.581, -1.08], [-4.319, 0.0, 1.08], [-6.478, 1.527, 1.08], [0.0, 0.0, 1.08], [-2.16, 1.527, 1.08], [-2.16, 3.054, 3.239], [-4.319, 4.581, 3.239], [-6.478, 3.054, 3.239], [0.0, 4.581, 3.239], [0.0, 0.0, 5.399], [-2.16, 1.527, 5.399], [-4.319, 0.0, 5.399], [-6.478, 1.527, 5.399], [-4.413, 4.45, 7.549], [-2.137, 3.109, 7.549], [-6.59, 2.939, 7.563], [-8.614, 4.782, 7.694], [-7.39, 0.784, 9.434], [-1.502, 1.948, 9.881], [-4.782, 5.181, 10.053], [-8.147, 3.81, 10.169], [-2.624, 3.686, 11.629], [-6.143, 2.972, 11.718], [-2.869, 0.635, 11.782], [-0.446, 5.528, 12.111], [-6.411, 6.188, 12.369], [-7.732, 3.736, 13.876], [-4.763, 3.078, 13.929], [-4.31, 6.102, 14.091], [-1.986, 2.337, 14.167], [-1.693, 5.161, 14.403], [-8.122, 1.033, 14.523], [-6.258, 5.39, 16.078], [-6.21, 2.423, 16.404], [-3.363, 3.979, 16.481], [-3.342, 1.068, 16.467], [-0.423, 3.029, 16.514], [-0.564, 6.082, 16.834], [-7.556, 4.264, 18.672], [-4.827, -0.067, 18.741], [-1.904, 1.953, 18.844], [-7.552, 1.124, 18.813], [-4.835, 3.077, 18.783], [-1.975, 5.012, 18.898], [-6.221, 2.037, 21.275], [-3.424, 4.052, 21.183], [-0.431, 0.09, 21.056], [-6.262, 5.082, 21.172], [-3.388, 1.068, 21.175], [-0.439, 3.061, 21.149]]}, "structure_relaxed_in_r2scan": {"lattice_angstrom": [[0.0, 6.108, 0.0], [-8.638, 0.0, 0.0], [-3.64, -1.176, 38.156]], "species": ["Sc", "Ag", "Sc", "Ag", "Sc", "Ag", "As", "As", "Ag", "Sc", "Sc", "Sc", "As", "Sc", "As", "In", "In", "As", "In", "As", "In", "In", "As", "In", "As", "In", "As", "In", "As", "In", "As", "In", "As", "In", "As", "In", "As", "In", "As", "In", "As", "In", "As", "In", "As", "As", "In", "In", "As", "In", "As", "In", "Sc", "In", "As", "Sc", "As", "Sc", "Ag", "Sc", "As", "Ag", "Sc", "Ag", "Sc", "Ag", "Ag", "Sc", "Sc", "Ag", "Ag", "Ag", "Ag", "Sc", "Sc", "Sc", "Ag", "Ag", "Ag", "Sc", "Sc", "Sc"], "cartesian_positions_angstrom": [[-6.853, 0.239, -14.788], [-1.066, 1.122, -14.739], [-1.142, 4.323, -14.667], [-4.006, 5.129, -14.694], [-4.003, 2.094, -14.618], [-6.987, 3.471, -14.6], [-2.709, 3.446, -12.635], [-5.554, 1.011, -12.538], [-7.95, 5.201, -12.459], [-0.039, 2.407, -12.207], [-5.386, 3.754, -11.984], [-2.897, 0.077, -11.817], [-0.572, 0.408, -10.63], [-6.49, 0.513, -10.056], [-4.198, 4.864, -9.794], [-1.848, 3.234, -9.653], [-7.549, 3.771, -9.642], [-6.482, 1.698, -7.684], [-8.522, 5.951, -7.69], [-2.071, 1.507, -7.535], [-4.285, 0.107, -7.491], [-2.16, 3.054, -5.399], [-4.319, 4.581, -5.399], [-6.478, 3.054, -5.399], [0.0, 4.581, -5.399], [0.0, 0.0, -3.239], [-2.16, 1.527, -3.239], [-4.319, 0.0, -3.239], [-6.478, 1.527, -3.239], [-6.478, 3.054, -1.08], [0.0, 4.581, -1.08], [-2.16, 3.054, -1.08], [-4.319, 4.581, -1.08], [-4.319, 0.0, 1.08], [-6.478, 1.527, 1.08], [0.0, 0.0, 1.08], [-2.16, 1.527, 1.08], [-2.16, 3.054, 3.239], [-4.319, 4.581, 3.239], [-6.478, 3.054, 3.239], [0.0, 4.581, 3.239], [0.0, 0.0, 5.399], [-2.16, 1.527, 5.399], [-4.319, 0.0, 5.399], [-6.478, 1.527, 5.399], [-4.418, 4.462, 7.556], [-2.141, 3.112, 7.58], [-6.595, 2.92, 7.594], [-8.615, 4.78, 7.664], [-7.396, 0.75, 9.429], [-1.536, 1.93, 9.893], [-4.742, 5.204, 10.071], [-8.216, 3.796, 10.157], [-2.611, 3.684, 11.678], [-6.168, 3.019, 11.697], [-2.912, 0.632, 11.819], [-0.493, 5.5, 12.041], [-6.441, 6.171, 12.33], [-7.743, 3.8, 13.895], [-4.75, 3.059, 13.908], [-4.387, 6.079, 14.093], [-1.981, 2.334, 14.22], [-1.678, 5.206, 14.388], [-8.056, 1.08, 14.541], [-6.255, 5.353, 16.124], [-6.18, 2.396, 16.428], [-3.356, 4.002, 16.486], [-3.33, 1.081, 16.466], [-0.415, 3.04, 16.536], [-0.568, 6.077, 16.817], [-7.551, 4.269, 18.666], [-4.797, -0.068, 18.723], [-1.888, 1.956, 18.839], [-7.562, 1.113, 18.82], [-4.828, 3.075, 18.786], [-1.965, 5.032, 18.883], [-6.223, 2.051, 21.245], [-3.405, 4.085, 21.176], [-0.423, 0.066, 21.039], [-6.249, 5.1, 21.155], [-3.37, 1.079, 21.169], [-0.433, 3.054, 21.141]]}}, {"contact_face": "(100)", "contact_strains_percent": [3.2, -2.6], "area_angstrom2": 105.5, "formula": "Ag36As52In47Sc47", "electron_barrier_eV": -0.5, "hole_barrier_eV": 0.75, "interface_energy_J_per_m2": -0.9, "depth_of_the_deepest_atom_whose_bonding_differs_from_the_bulks_angstrom": 4.1, "k_mesh": [4, 4, 1], "largest_force_eV_per_angstrom": 0.065, "relaxation_settled": true, "thickest_mixed_layer_angstrom": 3.6, "contact_atoms": 83, "contact_atoms_over_3.6_angstrom_from_the_semiconductors": 44, "structure_from_the_learned_potential": {"lattice_angstrom": [[8.638, 6.108, 0.0], [-8.638, 6.108, 0.0], [1.757, 0.65, 41.461]], "species": ["Ag", "Ag", "Ag", "Ag", "Ag", "Ag", "Ag", "Ag", "Ag", "As", "Sc", "Sc", "Sc", "Sc", "Sc", "Sc", "Sc", "Sc", "As", "As", "As", "As", "In", "As", "As", "As", "Sc", "In", "Sc", "In", "In", "In", "In", "In", "As", "In", "In", "As", "As", "As", "In", "As", "As", "In", "As", "In", "In", "As", "In", "In", "As", "In", "As", "In", "As", "In", "As", "In", "As", "In", "As", "In", "As", "In", "As", "In", "As", "In", "As", "In", "As", "In", "As", "In", "As", "In", "As", "In", "As", "In", "As", "In", "As", "In", "As", "In", "As", "In", "As", "In", "As", "In", "As", "In", "As", "In", "As", "In", "In", "As", "In", "In", "As", "As", "As", "In", "In", "In", "Sc", "In", "As", "Sc", "In", "As", "As", "As", "As", "As", "As", "Sc", "Sc", "Sc", "Sc", "Sc", "Sc", "Sc", "Sc", "As", "Ag", "Ag", "Ag", "Ag", "Ag", "Ag", "Ag", "Ag", "Ag", "Sc", "Sc", "Sc", "Sc", "Sc", "Sc", "Sc", "Sc", "Sc", "Ag", "Ag", "Ag", "Ag", "Ag", "Ag", "Ag", "Ag", "Ag", "Sc", "Sc", "Sc", "Sc", "Sc", "Sc", "Sc", "Sc", "Sc", "Ag", "Ag", "Ag", "Ag", "Ag", "Ag", "Ag", "Ag", "Ag", "Sc", "Sc", "Sc", "Sc", "Sc", "Sc", "Sc", "Sc", "Sc"], "cartesian_positions_angstrom": [[0.618, 7.416, -16.971], [-1.491, 4.328, -16.994], [5.473, 7.897, -16.989], [3.735, 5.205, -16.891], [1.619, 2.198, -16.774], [-4.265, 6.603, -16.738], [2.522, 10.046, -16.707], [-0.17, 12.054, -16.623], [-2.487, 9.073, -16.454], [1.145, 4.855, -15.44], [0.084, 9.551, -15.097], [5.948, 5.472, -14.916], [-1.253, 6.347, -14.941], [-3.702, 4.272, -14.865], [2.729, 7.178, -14.756], [3.348, 3.306, -14.65], [-0.502, 2.511, -14.551], [-6.459, 6.385, -14.323], [5.371, 7.879, -14.419], [-3.877, 6.968, -14.089], [2.542, 9.798, -13.906], [8.293, 5.934, -13.788], [-2.455, 9.131, -13.135], [0.122, 7.661, -13.118], [-1.737, 4.395, -13.087], [1.734, 2.523, -12.674], [0.801, 4.997, -12.566], [4.136, 5.347, -12.365], [0.48, 10.182, -12.04], [6.543, 6.958, -11.84], [2.539, 7.774, -11.773], [-5.448, 5.791, -11.659], [-2.001, 6.391, -11.213], [-2.157, 9.141, -9.903], [0.038, 4.722, -9.865], [-1.966, 2.93, -9.858], [2.103, 2.973, -9.884], [4.268, 4.499, -9.799], [-4.16, 4.564, -9.651], [-0.031, 10.83, -9.626], [2.184, 9.27, -9.413], [-6.477, 7.636, -7.651], [-2.134, 7.695, -7.619], [4.342, 6.054, -7.594], [6.45, 7.665, -7.582], [-0.026, 6.092, -7.557], [-4.268, 6.149, -7.514], [2.171, 7.556, -7.477], [-0.029, 0.085, -7.437], [-2.16, 9.162, -5.399], [-4.319, 4.581, -5.399], [2.16, 3.054, -5.399], [0.0, 10.689, -5.399], [2.16, 9.162, -5.399], [0.0, 4.581, -5.399], [-2.16, 3.054, -5.399], [4.319, 4.581, -5.399], [-8.638, 6.108, -3.239], [-2.16, 7.635, -3.239], [4.319, 6.108, -3.239], [2.16, 1.527, -3.239], [-4.319, 6.108, -3.239], [2.16, 7.635, -3.239], [0.0, 6.108, -3.239], [-2.16, 1.527, -3.239], [2.16, 3.054, -1.08], [0.0, 10.689, -1.08], [-2.16, 3.054, -1.08], [4.319, 4.581, -1.08], [-2.16, 9.162, -1.08], [-4.319, 4.581, -1.08], [2.16, 9.162, -1.08], [0.0, 4.581, -1.08], [4.319, 6.108, 1.08], [-6.478, 7.635, 1.08], [0.0, 6.108, 1.08], [-2.16, 1.527, 1.08], [-8.638, 6.108, 1.08], [-2.16, 7.635, 1.08], [-4.319, 6.108, 1.08], [2.16, 7.635, 1.08], [-2.16, 3.054, 3.239], [4.319, 4.581, 3.239], [2.16, 9.162, 3.239], [0.0, 4.581, 3.239], [2.16, 3.054, 3.239], [0.0, 10.689, 3.239], [-2.16, 9.162, 3.239], [-4.319, 4.581, 3.239], [0.0, 6.108, 5.399], [-2.16, 1.527, 5.399], [-4.319, 6.108, 5.399], [2.16, 7.635, 5.399], [4.319, 6.108, 5.399], [-6.478, 7.635, 5.399], [0.0, 0.0, 5.399], [-2.16, 7.635, 5.399], [2.064, 3.125, 7.497], [-2.064, 3.007, 7.496], [-4.246, 4.479, 7.507], [2.15, 9.207, 7.585], [-2.072, 9.171, 7.613], [-0.068, 4.713, 7.624], [4.305, 4.683, 7.77], [0.037, 10.886, 7.764], [5.222, 7.138, 9.118], [-1.348, 6.557, 9.357], [-5.788, 7.427, 9.537], [-0.377, 0.7, 9.648], [-3.891, 5.327, 10.004], [2.823, 8.164, 10.267], [3.116, 5.345, 10.381], [-0.397, 9.388, 10.528], [6.363, 5.289, 10.818], [0.508, 5.057, 10.884], [3.45, 3.067, 11.534], [-1.582, 2.393, 11.58], [-7.244, 6.395, 11.64], [-1.868, 7.613, 12.347], [2.284, 10.122, 12.207], [0.86, 7.21, 12.25], [-1.838, 4.95, 12.277], [0.96, 2.938, 12.414], [4.65, 7.803, 12.431], [-4.594, 6.857, 12.538], [-3.072, 9.947, 12.806], [7.745, 6.19, 12.936], [3.11, 5.766, 13.311], [-0.207, 9.635, 14.109], [-4.237, 4.433, 14.292], [-1.585, 2.585, 14.359], [-7.042, 6.568, 14.394], [3.315, 2.906, 14.57], [0.263, 5.007, 14.571], [2.4, 8.178, 14.516], [-2.516, 7.12, 14.769], [5.473, 5.984, 14.742], [-2.824, 9.57, 16.22], [7.75, 6.082, 16.23], [0.862, 2.639, 16.144], [0.003, 7.559, 16.166], [1.867, 10.329, 16.078], [-4.85, 6.813, 16.248], [2.825, 5.471, 15.974], [4.801, 8.326, 16.167], [-1.947, 4.786, 16.243], [3.281, 3.218, 17.783], [5.142, 5.887, 17.735], [-1.476, 2.383, 17.89], [-2.377, 7.198, 17.884], [-0.469, 9.854, 17.996], [-7.231, 6.417, 18.042], [0.56, 5.122, 17.764], [2.431, 7.805, 17.713], [-4.369, 4.488, 17.936], [-2.95, 9.63, 19.558], [7.57, 6.166, 19.612], [0.936, 2.786, 19.558], [0.04, 7.418, 19.586], [1.934, 10.106, 19.569], [-4.814, 6.912, 19.588], [2.876, 5.512, 19.596], [4.784, 8.171, 19.602], [-1.897, 4.765, 19.596], [3.341, 3.209, 21.374], [5.183, 5.865, 21.465], [-1.444, 2.396, 21.388], [-2.408, 7.24, 21.172], [-0.495, 9.848, 21.158], [-7.234, 6.419, 21.127], [0.563, 5.104, 21.41], [2.404, 7.771, 21.44], [-4.375, 4.503, 21.19], [-2.857, 9.522, 22.96], [7.77, 6.029, 23.037], [0.993, 2.617, 22.933], [-0.087, 7.561, 23.006], [1.842, 10.297, 22.991], [-4.803, 6.81, 22.972], [2.871, 5.447, 23.222], [4.796, 8.317, 23.006], [-2.005, 4.902, 22.938]]}, "structure_relaxed_in_r2scan": {"lattice_angstrom": [[8.638, 6.108, 0.0], [-8.638, 6.108, 0.0], [1.757, 0.652, 41.415]], "species": ["Ag", "Ag", "Ag", "Ag", "Ag", "Ag", "Ag", "Ag", "Ag", "As", "Sc", "Sc", "Sc", "Sc", "Sc", "Sc", "Sc", "Sc", "As", "As", "As", "As", "In", "As", "As", "As", "Sc", "In", "Sc", "In", "In", "In", "In", "In", "As", "In", "In", "As", "As", "As", "In", "As", "As", "In", "As", "In", "In", "As", "In", "In", "As", "In", "As", "In", "As", "In", "As", "In", "As", "In", "As", "In", "As", "In", "As", "In", "As", "In", "As", "In", "As", "In", "As", "In", "As", "In", "As", "In", "As", "In", "As", "In", "As", "In", "As", "In", "As", "In", "As", "In", "As", "In", "As", "In", "As", "In", "As", "In", "In", "As", "In", "In", "As", "As", "As", "In", "In", "In", "Sc", "In", "As", "Sc", "In", "As", "As", "As", "As", "As", "As", "Sc", "Sc", "Sc", "Sc", "Sc", "Sc", "Sc", "Sc", "As", "Ag", "Ag", "Ag", "Ag", "Ag", "Ag", "Ag", "Ag", "Ag", "Sc", "Sc", "Sc", "Sc", "Sc", "Sc", "Sc", "Sc", "Sc", "Ag", "Ag", "Ag", "Ag", "Ag", "Ag", "Ag", "Ag", "Ag", "Sc", "Sc", "Sc", "Sc", "Sc", "Sc", "Sc", "Sc", "Sc", "Ag", "Ag", "Ag", "Ag", "Ag", "Ag", "Ag", "Ag", "Ag", "Sc", "Sc", "Sc", "Sc", "Sc", "Sc", "Sc", "Sc", "Sc"], "cartesian_positions_angstrom": [[0.647, 7.4, -16.98], [-1.474, 4.334, -16.976], [5.482, 7.9, -16.957], [3.718, 5.186, -16.884], [1.587, 2.247, -16.757], [-4.23, 6.598, -16.705], [2.51, 9.976, -16.713], [-0.189, 12.074, -16.598], [-2.462, 9.085, -16.46], [1.144, 4.842, -15.401], [0.096, 9.559, -15.089], [5.907, 5.446, -14.864], [-1.251, 6.379, -14.958], [-3.699, 4.277, -14.856], [2.757, 7.153, -14.81], [3.363, 3.285, -14.627], [-0.5, 2.486, -14.518], [-6.448, 6.338, -14.404], [5.384, 7.886, -14.406], [-3.881, 6.977, -14.036], [2.542, 9.782, -13.899], [8.294, 5.917, -13.798], [-2.431, 9.12, -13.096], [0.156, 7.658, -13.128], [-1.72, 4.426, -13.117], [1.708, 2.507, -12.657], [0.785, 5.016, -12.59], [4.086, 5.337, -12.39], [0.463, 10.194, -12.039], [6.503, 6.909, -11.832], [2.629, 7.816, -11.774], [-5.456, 5.776, -11.693], [-2.052, 6.354, -11.156], [-2.154, 9.164, -9.953], [0.028, 4.741, -9.858], [-1.97, 2.92, -9.897], [2.08, 2.992, -9.906], [4.254, 4.508, -9.807], [-4.185, 4.56, -9.648], [-0.017, 10.856, -9.631], [2.171, 9.266, -9.421], [-6.476, 7.65, -7.636], [-2.137, 7.726, -7.621], [4.34, 6.051, -7.617], [6.44, 7.679, -7.577], [-0.044, 6.099, -7.569], [-4.266, 6.157, -7.536], [2.16, 7.555, -7.464], [-0.03, 0.097, -7.443], [-2.16, 9.162, -5.399], [-4.319, 4.581, -5.399], [2.16, 3.054, -5.399], [0.0, 10.689, -5.399], [2.16, 9.162, -5.399], [0.0, 4.581, -5.399], [-2.16, 3.054, -5.399], [4.319, 4.581, -5.399], [-8.638, 6.108, -3.239], [-2.16, 7.635, -3.239], [4.319, 6.108, -3.239], [2.16, 1.527, -3.239], [-4.319, 6.108, -3.239], [2.16, 7.635, -3.239], [0.0, 6.108, -3.239], [-2.16, 1.527, -3.239], [2.16, 3.054, -1.08], [0.0, 10.689, -1.08], [-2.16, 3.054, -1.08], [4.319, 4.581, -1.08], [-2.16, 9.162, -1.08], [-4.319, 4.581, -1.08], [2.16, 9.162, -1.08], [0.0, 4.581, -1.08], [4.319, 6.108, 1.08], [-6.478, 7.635, 1.08], [0.0, 6.108, 1.08], [-2.16, 1.527, 1.08], [-8.638, 6.108, 1.08], [-2.16, 7.635, 1.08], [-4.319, 6.108, 1.08], [2.16, 7.635, 1.08], [-2.16, 3.054, 3.239], [4.319, 4.581, 3.239], [2.16, 9.162, 3.239], [0.0, 4.581, 3.239], [2.16, 3.054, 3.239], [0.0, 10.689, 3.239], [-2.16, 9.162, 3.239], [-4.319, 4.581, 3.239], [0.0, 6.108, 5.399], [-2.16, 1.527, 5.399], [-4.319, 6.108, 5.399], [2.16, 7.635, 5.399], [4.319, 6.108, 5.399], [-6.478, 7.635, 5.399], [0.0, 0.0, 5.399], [-2.16, 7.635, 5.399], [2.064, 3.146, 7.507], [-2.049, 3.042, 7.496], [-4.249, 4.504, 7.544], [2.16, 9.21, 7.619], [-2.1, 9.14, 7.67], [-0.052, 4.746, 7.632], [4.3, 4.712, 7.756], [0.021, 10.865, 7.757], [5.217, 7.193, 9.094], [-1.362, 6.608, 9.397], [-5.753, 7.396, 9.486], [-0.392, 0.728, 9.659], [-3.893, 5.273, 10.086], [2.801, 8.167, 10.294], [3.086, 5.357, 10.398], [-0.408, 9.47, 10.669], [6.312, 5.323, 10.823], [0.486, 5.082, 10.887], [3.458, 3.055, 11.466], [-1.574, 2.412, 11.546], [-7.241, 6.385, 11.587], [-1.885, 7.634, 12.329], [2.308, 10.136, 12.28], [0.874, 7.224, 12.256], [-1.81, 4.948, 12.345], [0.97, 2.966, 12.406], [4.664, 7.801, 12.434], [-4.602, 6.894, 12.563], [-3.121, 9.962, 12.83], [7.75, 6.208, 12.919], [3.101, 5.726, 13.274], [-0.221, 9.642, 14.078], [-4.242, 4.426, 14.313], [-1.587, 2.588, 14.385], [-7.017, 6.567, 14.372], [3.336, 2.88, 14.606], [0.271, 5.018, 14.582], [2.429, 8.148, 14.519], [-2.51, 7.152, 14.766], [5.469, 6.009, 14.73], [-2.831, 9.578, 16.215], [7.754, 6.06, 16.179], [0.855, 2.653, 16.109], [0.013, 7.556, 16.157], [1.868, 10.309, 16.04], [-4.842, 6.795, 16.229], [2.83, 5.473, 15.959], [4.792, 8.326, 16.183], [-1.933, 4.812, 16.222], [3.293, 3.195, 17.764], [5.19, 5.883, 17.731], [-1.462, 2.368, 17.864], [-2.38, 7.203, 17.872], [-0.47, 9.854, 17.975], [-7.232, 6.444, 18.026], [0.557, 5.123, 17.768], [2.415, 7.817, 17.701], [-4.361, 4.485, 17.935], [-2.947, 9.618, 19.551], [7.583, 6.162, 19.6], [0.947, 2.782, 19.535], [0.031, 7.431, 19.569], [1.928, 10.132, 19.554], [-4.824, 6.9, 19.59], [2.877, 5.516, 19.581], [4.774, 8.173, 19.595], [-1.905, 4.76, 19.585], [3.356, 3.185, 21.361], [5.212, 5.832, 21.444], [-1.437, 2.394, 21.371], [-2.418, 7.213, 21.206], [-0.491, 9.855, 21.16], [-7.219, 6.439, 21.112], [0.536, 5.117, 21.384], [2.386, 7.807, 21.421], [-4.379, 4.489, 21.202], [-2.871, 9.522, 22.95], [7.756, 6.034, 23.048], [0.981, 2.637, 22.91], [-0.072, 7.558, 22.978], [1.815, 10.292, 23.01], [-4.812, 6.821, 23.04], [2.863, 5.454, 23.193], [4.812, 8.275, 22.977], [-1.996, 4.9, 22.956]]}}, {"contact_face": "(210)", "contact_strains_percent": [3.2, -2.1], "area_angstrom2": 79.1, "formula": "Ag23As41In38Sc27", "electron_barrier_eV": -0.54, "hole_barrier_eV": 0.79, "interface_energy_J_per_m2": -0.72, "rough_electron_barriers_at_the_semiconductors_upper_and_lower_faces_from_the_field_in_its_middle_eV": [-0.64, -0.43], "depth_of_the_deepest_atom_whose_bonding_differs_from_the_bulks_angstrom": 4.2, "k_mesh": [4, 4, 1], "largest_force_eV_per_angstrom": 0.059, "relaxation_settled": true, "thickest_mixed_layer_angstrom": 4.3, "contact_atoms": 50, "contact_atoms_over_3.6_angstrom_from_the_semiconductors": 13, "structure_from_the_learned_potential": {"lattice_angstrom": [[4.319, 6.108, 0.0], [-8.638, 6.108, 0.0], [2.708, -5.182, 39.717]], "species": ["Sc", "Sc", "Sc", "Ag", "Ag", "Ag", "Ag", "Sc", "Sc", "As", "Ag", "In", "In", "Sc", "As", "As", "Sc", "As", "Sc", "In", "As", "As", "Ag", "Sc", "In", "In", "As", "In", "In", "As", "As", "In", "As", "In", "As", "In", "In", "As", "As", "In", "In", "As", "In", "As", "In", "As", "In", "As", "In", "As", "In", "As", "In", "As", "In", "As", "In", "As", "In", "As", "In", "As", "In", "As", "In", "As", "In", "As", "In", "As", "In", "As", "In", "As", "In", "As", "As", "In", "In", "In", "As", "As", "In", "In", "In", "As", "As", "Sc", "Sc", "In", "As", "As", "As", "Sc", "Sc", "Ag", "Ag", "As", "Ag", "Sc", "Sc", "In", "As", "Ag", "Ag", "Sc", "Sc", "Sc", "Ag", "Ag", "Ag", "Sc", "Sc", "Sc", "Ag", "Ag", "Ag", "Sc", "Sc", "Sc", "Ag", "Ag", "Ag", "Sc", "Sc", "Sc", "Ag", "Ag", "Ag"], "cartesian_positions_angstrom": [[0.871, 5.132, -18.277], [-1.916, 7.176, -18.288], [-4.872, 8.974, -18.232], [0.929, 8.104, -17.619], [3.472, 5.897, -17.556], [-2.06, 9.947, -17.545], [-6.566, 6.65, -17.041], [-0.746, 2.705, -16.457], [-3.792, 4.882, -16.424], [-1.03, 5.539, -16.355], [1.987, 3.292, -16.144], [-4.086, 10.01, -15.447], [-1.428, 8.24, -15.283], [1.419, 6.108, -14.975], [-0.288, 0.554, -14.99], [-2.99, 2.746, -14.886], [-6.511, 6.415, -14.006], [-3.98, 5.97, -13.95], [-1.597, 4.947, -13.745], [0.887, 3.257, -13.565], [-2.949, 10.145, -13.03], [-0.872, 7.223, -12.721], [-1.67, 2.061, -12.567], [-4.573, 3.689, -12.542], [1.221, 5.732, -11.888], [-3.735, 7.659, -11.796], [-6.624, 7.777, -11.73], [-4.376, 12.036, -11.622], [-2.123, 3.134, -10.054], [-4.426, 4.598, -10.0], [0.056, 4.727, -9.72], [-2.216, 9.05, -9.614], [-4.342, 10.628, -9.431], [2.077, 3.086, -9.442], [-2.148, 1.706, -7.713], [-4.317, 5.975, -7.635], [0.097, 6.18, -7.512], [-2.167, 7.526, -7.508], [-6.46, 7.524, -7.477], [-0.088, 0.1, -7.437], [-2.16, 9.162, -5.399], [-4.319, 4.581, -5.399], [-6.478, 9.162, -5.399], [-4.319, 10.689, -5.399], [-2.16, 3.054, -5.399], [0.0, 4.581, -5.399], [-4.319, 6.108, -3.239], [-2.16, 7.635, -3.239], [-8.638, 6.108, -3.239], [-6.478, 7.635, -3.239], [0.0, 6.108, -3.239], [-2.16, 1.527, -3.239], [-2.16, 9.162, -1.08], [-4.319, 4.581, -1.08], [-6.478, 9.162, -1.08], [-4.319, 10.689, -1.08], [-2.16, 3.054, -1.08], [0.0, 4.581, -1.08], [-4.319, 6.108, 1.08], [-2.16, 7.635, 1.08], [-8.638, 6.108, 1.08], [-6.478, 7.635, 1.08], [0.0, 6.108, 1.08], [-2.16, 1.527, 1.08], [-2.16, 9.162, 3.239], [-4.319, 4.581, 3.239], [-6.478, 9.162, 3.239], [-4.319, 10.689, 3.239], [-2.16, 3.054, 3.239], [0.0, 4.581, 3.239], [-4.319, 6.108, 5.399], [-2.16, 7.635, 5.399], [-8.638, 6.108, 5.399], [-6.478, 7.635, 5.399], [0.0, 6.108, 5.399], [-2.16, 1.527, 5.399], [0.033, 4.321, 7.323], [-6.204, 9.14, 7.478], [-2.158, 9.378, 7.43], [-2.234, 2.891, 7.67], [-4.222, 4.704, 7.762], [-4.308, 10.929, 7.745], [-4.474, 6.982, 9.396], [-0.178, 5.858, 9.342], [-7.292, 7.922, 9.861], [-1.956, 8.009, 9.752], [1.727, 7.757, 10.186], [3.73, 5.771, 10.297], [-4.465, 3.868, 10.526], [-0.58, 3.797, 11.441], [-5.796, 9.615, 11.361], [-6.667, 5.352, 11.169], [-3.083, 5.858, 11.985], [-3.357, 8.873, 12.135], [-0.543, 6.866, 11.975], [1.854, 5.418, 12.757], [-1.391, 1.72, 13.142], [-0.91, 9.06, 13.372], [-8.041, 5.809, 13.301], [-5.156, 5.721, 13.599], [1.422, 2.552, 13.482], [-2.226, 4.174, 14.167], [-4.881, 8.479, 14.736], [-2.13, 6.871, 14.854], [0.409, 4.863, 14.977], [0.63, 7.692, 15.242], [-2.566, 9.679, 15.47], [3.222, 5.482, 15.372], [-4.165, 4.36, 16.325], [-6.986, 6.397, 15.987], [-0.895, 2.279, 16.029], [-4.161, 7.15, 17.007], [1.707, 3.103, 16.894], [-1.36, 5.15, 17.053], [-1.344, 8.007, 17.556], [-4.29, 10.089, 17.794], [1.345, 5.988, 17.658], [-5.918, 4.807, 18.456], [-0.118, 0.738, 18.368], [-2.997, 2.679, 18.44], [-3.125, 5.514, 19.334], [-6.024, 7.677, 19.213], [-0.273, 3.602, 19.255], [-3.237, 8.437, 19.933], [2.469, 4.403, 19.915], [-0.39, 6.442, 20.054], [-4.953, 3.295, 20.765], [-7.826, 5.168, 20.707], [-1.827, 1.035, 20.673]]}, "structure_relaxed_in_r2scan": {"lattice_angstrom": [[4.319, 6.108, 0.0], [-8.638, 6.108, 0.0], [2.69, -5.163, 39.709]], "species": ["Sc", "Sc", "Sc", "Ag", "Ag", "Ag", "Ag", "Sc", "Sc", "As", "Ag", "In", "In", "Sc", "As", "As", "Sc", "As", "Sc", "In", "As", "As", "Ag", "Sc", "In", "In", "As", "In", "In", "As", "As", "In", "As", "In", "As", "In", "In", "As", "As", "In", "In", "As", "In", "As", "In", "As", "In", "As", "In", "As", "In", "As", "In", "As", "In", "As", "In", "As", "In", "As", "In", "As", "In", "As", "In", "As", "In", "As", "In", "As", "In", "As", "In", "As", "In", "As", "As", "In", "In", "In", "As", "As", "In", "In", "In", "As", "As", "Sc", "Sc", "In", "As", "As", "As", "Sc", "Sc", "Ag", "Ag", "As", "Ag", "Sc", "Sc", "In", "As", "Ag", "Ag", "Sc", "Sc", "Sc", "Ag", "Ag", "Ag", "Sc", "Sc", "Sc", "Ag", "Ag", "Ag", "Sc", "Sc", "Sc", "Ag", "Ag", "Ag", "Sc", "Sc", "Sc", "Ag", "Ag", "Ag"], "cartesian_positions_angstrom": [[0.885, 5.114, -18.294], [-1.876, 7.168, -18.29], [-4.865, 8.961, -18.238], [0.937, 8.114, -17.632], [3.511, 5.849, -17.557], [-2.06, 9.921, -17.578], [-6.526, 6.626, -17.022], [-0.73, 2.689, -16.355], [-3.773, 4.91, -16.423], [-1.009, 5.523, -16.377], [1.996, 3.282, -16.153], [-4.077, 9.972, -15.443], [-1.446, 8.219, -15.317], [1.384, 6.092, -14.961], [-0.332, 0.491, -14.966], [-3.02, 2.758, -14.882], [-6.528, 6.443, -14.026], [-3.981, 5.99, -13.946], [-1.595, 4.914, -13.786], [0.925, 3.284, -13.561], [-2.918, 10.129, -13.044], [-0.855, 7.208, -12.766], [-1.674, 2.091, -12.575], [-4.544, 3.694, -12.561], [1.223, 5.729, -11.88], [-3.734, 7.608, -11.745], [-6.61, 7.774, -11.711], [-4.392, 12.056, -11.696], [-2.132, 3.158, -10.106], [-4.458, 4.593, -9.989], [0.024, 4.756, -9.695], [-2.277, 9.047, -9.632], [-4.376, 10.661, -9.461], [2.044, 3.109, -9.463], [-2.15, 1.739, -7.703], [-4.322, 5.978, -7.66], [0.108, 6.196, -7.512], [-2.171, 7.532, -7.484], [-6.463, 7.543, -7.472], [-0.096, 0.109, -7.464], [-2.16, 9.162, -5.399], [-4.319, 4.581, -5.399], [-6.478, 9.162, -5.399], [-4.319, 10.689, -5.399], [-2.16, 3.054, -5.399], [0.0, 4.581, -5.399], [-4.319, 6.108, -3.239], [-2.16, 7.635, -3.239], [-8.638, 6.108, -3.239], [-6.478, 7.635, -3.239], [0.0, 6.108, -3.239], [-2.16, 1.527, -3.239], [-2.16, 9.162, -1.08], [-4.319, 4.581, -1.08], [-6.478, 9.162, -1.08], [-4.319, 10.689, -1.08], [-2.16, 3.054, -1.08], [0.0, 4.581, -1.08], [-4.319, 6.108, 1.08], [-2.16, 7.635, 1.08], [-8.638, 6.108, 1.08], [-6.478, 7.635, 1.08], [0.0, 6.108, 1.08], [-2.16, 1.527, 1.08], [-2.16, 9.162, 3.239], [-4.319, 4.581, 3.239], [-6.478, 9.162, 3.239], [-4.319, 10.689, 3.239], [-2.16, 3.054, 3.239], [0.0, 4.581, 3.239], [-4.319, 6.108, 5.399], [-2.16, 7.635, 5.399], [-8.638, 6.108, 5.399], [-6.478, 7.635, 5.399], [0.0, 6.108, 5.399], [-2.16, 1.527, 5.399], [0.042, 4.324, 7.319], [-6.188, 9.136, 7.516], [-2.133, 9.382, 7.474], [-2.246, 2.915, 7.675], [-4.226, 4.721, 7.712], [-4.287, 10.937, 7.746], [-4.49, 6.927, 9.474], [-0.172, 5.874, 9.341], [-7.348, 7.938, 9.827], [-1.932, 8.006, 9.764], [1.724, 7.784, 10.142], [3.711, 5.802, 10.337], [-4.488, 3.864, 10.673], [-0.563, 3.779, 11.46], [-5.779, 9.586, 11.28], [-6.657, 5.463, 11.15], [-3.098, 5.886, 12.015], [-3.415, 8.784, 12.154], [-0.545, 6.845, 12.01], [1.904, 5.363, 12.728], [-1.411, 1.678, 13.164], [-0.933, 9.086, 13.321], [-8.058, 5.752, 13.304], [-5.17, 5.723, 13.639], [1.406, 2.456, 13.422], [-2.179, 4.142, 14.154], [-4.921, 8.509, 14.682], [-2.099, 6.803, 14.883], [0.418, 4.88, 14.921], [0.598, 7.74, 15.242], [-2.583, 9.643, 15.45], [3.215, 5.458, 15.356], [-4.165, 4.419, 16.296], [-6.982, 6.361, 16.021], [-0.88, 2.245, 16.022], [-4.154, 7.189, 16.986], [1.711, 3.114, 16.847], [-1.358, 5.136, 17.033], [-1.33, 8.001, 17.501], [-4.288, 10.126, 17.823], [1.349, 6.02, 17.607], [-5.921, 4.801, 18.444], [-0.131, 0.76, 18.382], [-3.025, 2.694, 18.435], [-3.136, 5.528, 19.317], [-6.023, 7.679, 19.166], [-0.255, 3.623, 19.24], [-3.232, 8.444, 19.94], [2.46, 4.423, 19.896], [-0.382, 6.451, 20.028], [-4.964, 3.284, 20.793], [-7.841, 5.133, 20.697], [-1.822, 1.046, 20.688]]}}], "notes_on_the_results": {"notes": ["in cells 1, 2 and 3 the two interfaces together are rich in the semiconductor's anions, as the search could choose among a face's endings and add atoms; a real contact with fewer to draw on could have another barrier", "at electron barriers under 0.11 eV the Fermi level is inside r²SCAN's own conduction band, whose electrons may hold the barrier up", "in all of its cells the two crystals have mixed, so the interface isn't abrupt: the barrier there is that of the mixed layer found, and not of the contact's own crystal and face, and the interface energy includes the heat of that reaction, as far as this thin cell and short search let it go", "the search could add or remove atoms at the chemical potentials given, as if from a reservoir, and the interface energy includes what that gained; had the two crystals been their only source, with pure elements left over, the same cells would give −0.59 J/m², or less if those elements reacted in turn"]}, "run_times": ["structure search with the learned potential PET-MAD, 4 runs (82 to 191 atoms): 555 to 879 s each on 16 vCPUs (AMD EPYC).", "r²SCAN relaxation in our DFT code, 2 runs (182 to 191 atoms): 150 to 546 s each on 60 vCPUs (AMD EPYC, Intel Xeon).", "r²SCAN single point in our DFT code (191 atoms): 987 s on 60 vCPUs (Intel Xeon).", "r²SCAN relaxation in our DFT code, 2 runs (82 to 129 atoms): 68 to 178 s each on 16 vCPUs (Intel Xeon).", "r²SCAN single point in our DFT code (82 atoms): 72 s on 16 vCPUs (AMD EPYC).", "r²SCAN single point in our DFT code, 2 runs (129 to 182 atoms): 143 to 314 s each on 60 vCPUs (AMD EPYC, Intel Xeon)."]}